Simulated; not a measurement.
{"subject": "A step of wet etching: the Ge–Ge bond of GeH₂(GeH₃)–GeH₃, attacked in water by H₂O₂, as an oxidant, with 2 further water molecules", "context": "The cluster is a free molecule that stands for one site of germanium, with no lattice to hold it. The etchant is met in peroxide baths. Clusters and etchants are crossed systematically, so this needn't be a workable etch, and one step's rate isn't a film's etch rate.", "cluster_smiles": "[GeH3][GeH2:1][GeH3:2]", "etchant_smiles": "[OH:3][OH:4]", "numbered_atoms": "1 is the centre, 2 leaves it, and 3 or an atom like it attacks, and parts from 4. Protons on N, O, S and halogens are free to move, so the names are of the starting forms.", "total_charge": 0, "method": {"search": "A learned potential (OrbMol-v2), with a correction for the solvent that we fitted to DFT, searched at random for the complexes, intermediates and saddles, with protons passing directly or by way of the other molecules. It kept only paths on which the named etchant breaks the named bond, though a water may bind the centre too, and which leave the cluster's other bonds whole. So an attack by another of the molecules, on another bond or on a capping group may be faster. Most of that search ran on a quicker network that we taught to copy the potential, which then refined the lowest. A further search sought only a 1,2-shift, in which the oxidant's O binds one end of the bond, and the other end moves on to it as the oxidant splits. All structures are closed shells, so no path by way of radicals, or of the solid's own electrons and holes, was searched.", "structures_and_vibrations": "B3LYP-D4 in PySCF, in a C-PCM continuum of water with SMD's radii (but at least 2 Å for metals), then converged the lowest candidates, followed each saddle downhill to both its ends by relaxations in short steps, and gave the vibrations, by differences of its forces. Its basis is def2-SVP on H to F, and def2-TZVP on heavier atoms without the main groups' f functions, with diffuse functions on N, chalcogens and halogens. Every structure, vibration and energy here is from DFT or beyond. ", "energies": "Final energies are single points by PySCF, in the def2-TZVPD basis with density fitting, in SMD's continuum of water at 25 °C, with SMD18's radii for Br and I and at least 2 Å for each metal. Elements past Kr have def2's scalar-relativistic core potentials, and there is no other relativity, no spin–orbit coupling and no counterpoise correction. The second continuum is C-PCM, with 1.2 times the van der Waals radii (1.32 Å for H, and at least 2.4 Å for metals) and no surface tensions. The values in a vacuum are on the same structures. There most ions with two or more negative charges don't bind their last electrons, which only the basis holds in. CCSD(T) is a composite estimate of its basis limit in a vacuum, with ωB97M-V's solvation energy added: Hartree–Fock in quadruple zeta, MP2's correlation extrapolated from triple and quadruple zeta (both by PySCF), and Psi4's DLPNO-CCSD(T) less its local MP2 in triple zeta, with its normal cut-offs, but for a tight one on pairs and looser ones on triples. The bases are jun-cc-pV(n+d)Z for H, B to F and Al to Cl, cc-pwCVnZ for the d block, and aug-cc-pwCVnZ less its highest diffuse shell for the heavier p block, with core potentials from Cu on. The d block's outer cores and the heavier p block's d shells are correlated, and other cores are frozen. On 14 small reactions of ours, the local approximation was 0.014 eV (0.6% of their mean size) from canonical CCSD(T) on average, and at most 0.04 eV (3%), and bound every complex a little too weakly.", "charges_and_bond_orders": "Charges, Wiberg's bond orders (both in intrinsic atomic orbitals) and frontier levels are ωB97M-V's in SMD. Atoms are numbered by their lines in that point's own structure, and angles are in degrees.", "free_energies": "A free energy adds to each method's energy the zero-point and thermal terms of a rigid rotor and harmonic oscillator, with Grimme's free-rotor entropy for soft modes, at 1 mol/L. Each state is the lowest arrangement that was found for it, with no symmetry number or entropy of conformers, so values are for one bond. Changes of conformer and of hydrogen bonds, the moves of protons away from an intermediate's centre or within the reactants' and products' complexes, and a metal's uptake of water are all taken to be fast.", "barriers_and_rates": "The barrier is the largest rise in free energy along the path, from the separate reactants, their complex, or any intermediate that is reached before that rise's top. B3LYP-D4, with estimated thermal terms, judges which minima off the path are so reached. But where such a minimum seemed deep enough to raise the barrier, and its way in lay within about 30 kJ/mol of that top, ωB97M-V at 25 °C settles it for all methods. Every method's barrier is along the path that is lowest by ωB97M-V, which needn't be its own lowest. Rates are Eyring's, with no tunnelling or recrossing. The continuum is that of pure water at 25 °C at every temperature, which is a rough stand-in for a hot or concentrated bath, and its own entropy is counted in the energy. Bringing molecules together costs a gas's entropy here, so a barrier from the separate reactants probably grows too fast with temperature, by roughly 15 kJ/mol in 100 K, and these rates give no reliable activation energy."}, "known_errors": "These calculations missed their check against measurements, in every method. On 31 measured rates of molecules in water, ωB97M-V's barriers are 13 kJ/mol (17%) off on average, which is over a hundredfold in rate. It orders 49 of 53 clearly different pairs of molecules' rates rightly, but its differences are about as far off as the measured ones are large. Against 19 etch rates of Si, Ge and their compounds, each taken as one site's barrier, it's 27 kJ/mol (30%) off, and orders only 16 of 21 clear pairs rightly, so it doesn't predict selectivities. Its 22 activation energies are 30 kJ/mol (51%) too low on average. No molecule tested an oxidation, fluoride's attack on Si, or any bond of Si or Ge but Si–O, and nothing tested HfO₂, ZrO₂, a low-k film or any III–V compound but AlN. For bonds of Ge, ωB97M-V rightly makes SiGe slower than Si in TMAH, but with a barrier 40 kJ/mol (46%) too high. That of Ge in H₂O₂ is 57 (83%) too high, which wrongly makes it slower than Si there, though it really etches far faster. In our oxidations by peroxides, ωB97M-V is on average 14 kJ/mol (about 12% of the barrier) above CCSD(T) at 100 highest saddles whose O–O is over 1.7 Å, by up to 49, but on average level with it at 292 shorter ones. So a barrier with a long O–O is probably too high, and its choice between two mechanisms with unlike O–O lengths is unreliable. The products' complex is the lowest oxidised form that was found, which may lie further steps beyond the last saddle. In our own tests, three new searches in place of the one, with an earlier and less thorough way of following them up, moved 102 barriers by 4 kJ/mol (6%) on average, 13 of them by over 10, and by at most 26. Converging and vibrating the structures again in a triple-zeta basis on every atom moved 21 smaller cases' barriers by 1.2 kJ/mol (1.4%) on average, and by at most 4. The forces leave out the grid's response. Adding it, on a finer grid, moved 34 structures' free energies by 0.3 kJ/mol on average (0.4% of a typical barrier), and by at most 3.", "separate_reactants": {"about": "The zero of every level is the cluster alone at 1 mol/L, and the etchant together with its waters at 1 mol/L, each in the continuum. The etchant's waters are arranged as in a further search, for forms with fewer hydrogen bonds, whose softer vibrations lower the free energy. ", "cluster": {"centre": "Ge2", "centre's_charge": 0.15, "centre's_neighbours": [{"atoms": "Ge2–Ge3", "group": "GeH₃, which leaves", "length_ang": 2.437, "bond_order": 0.99, "charge": 0.28}, {"atoms": "Ge2–Ge1", "group": "GeH₃", "length_ang": 2.437, "bond_order": 0.99, "charge": 0.28, "angle_from_the_leaving_atom": 111}, {"atoms": "Ge2–H7", "group": "H", "length_ang": 1.546, "bond_order": 0.97, "charge": -0.08, "angle_from_the_leaving_atom": 110}, {"atoms": "Ge2–H8", "group": "H", "length_ang": 1.546, "bond_order": 0.97, "charge": -0.08, "angle_from_the_leaving_atom": 110}], "highest_filled_eV": -9.348, "lowest_empty_eV": 1.337}, "etchant_with_its_waters": {"molecules": "H₂O₂ + 2 H₂O", "highest_filled_eV": -10.592, "imaginary_modes_counted_as_real_per_cm": ["34i"]}}, "mechanism": "oxidation in one step", "lowest_path_found": [{"point": "the reactants' complex", "molecules": "Ge₃H₈ + H₂O₂ + 2 H₂O", "free_energy_at_25_C_kJ_per_mol": {"ωB97M-V": 33.6, "PBE0-D3(BJ)": 31.7, "r²SCAN-D4": 32.1, "LC-ωPBE-D3(BJ)": 34.1, "ωB97M-V in C-PCM": 52.6}, "energy_without_thermal_terms_by_ωB97M-V_kJ_per_mol": -28.4, "centre": "Ge2", "centre's_charge": 0.14, "centre's_neighbours": [{"atoms": "Ge2–Ge3", "group": "GeH₃, which leaves", "length_ang": 2.44, "bond_order": 0.99, "charge": 0.27}, {"atoms": "Ge2–Ge1", "group": "GeH₃", "length_ang": 2.438, "bond_order": 0.99, "charge": 0.27, "angle_from_the_leaving_atom": 112}, {"atoms": "Ge2–H11", "group": "H", "length_ang": 1.544, "bond_order": 0.96, "charge": -0.08, "angle_from_the_leaving_atom": 110}, {"atoms": "Ge2–H12", "group": "H", "length_ang": 1.547, "bond_order": 0.97, "charge": -0.07, "angle_from_the_leaving_atom": 109}], "imaginary_modes_counted_as_real_per_cm": ["25i"]}, {"point": "saddle 1", "what": "Between the two ends of its descents, Ge2–O5 forms, Ge3–O5 forms, Ge2–Ge3 breaks and O4–O5 breaks.", "unstable_mode_per_cm": "461i", "that_mode_mostly_changes": ["O4–O5", "Ge3–O5", "Ge2–O5"], "free_energy_at_25_C_kJ_per_mol": {"ωB97M-V": 174.6, "PBE0-D3(BJ)": 166.5, "r²SCAN-D4": 144.3, "LC-ωPBE-D3(BJ)": 198.6, "ωB97M-V in C-PCM": 179.4}, "energy_without_thermal_terms_by_ωB97M-V_kJ_per_mol": 121.2, "centre": "Ge2", "centre's_charge": 0.23, "centre's_neighbours": [{"atoms": "Ge2–Ge3", "group": "GeH₃(O), which leaves", "length_ang": 2.531, "bond_order": 0.8, "charge": 0.34}, {"atoms": "Ge2–Ge1", "group": "GeH₃", "length_ang": 2.433, "bond_order": 0.99, "charge": 0.27, "angle_from_the_leaving_atom": 117}, {"atoms": "Ge2–O5", "group": "O(Ge)(O)", "length_ang": 2.343, "bond_order": 0.22, "charge": -0.58, "hydrogen_bonds_accepted": 0, "angle_from_the_leaving_atom": 58}, {"atoms": "Ge2–H11", "group": "H", "length_ang": 1.544, "bond_order": 0.96, "charge": -0.09, "angle_from_the_leaving_atom": 117}, {"atoms": "Ge2–H12", "group": "H", "length_ang": 1.57, "bond_order": 0.89, "charge": -0.14, "angle_from_the_leaving_atom": 97}], "other_changing_bonds": [{"atoms": "Ge3–O5", "length_ang": 2.354, "bond_order": 0.23}, {"atoms": "O4–O5", "length_ang": 1.654, "bond_order": 0.73}]}, {"point": "the products' complex", "molecules": "Ge₃H₈O + 3 H₂O", "free_energy_at_25_C_kJ_per_mol": {"ωB97M-V": -324.3, "PBE0-D3(BJ)": -310.6, "r²SCAN-D4": -319.9, "LC-ωPBE-D3(BJ)": -321.7, "ωB97M-V in C-PCM": -310.7}, "energy_without_thermal_terms_by_ωB97M-V_kJ_per_mol": -385.4, "centre": "Ge2", "centre's_charge": 0.67, "centre's_neighbours": [{"atoms": "Ge2–Ge3", "group": "GeH₃(O), which leaves", "length_ang": 3.244, "bond_order": 0, "charge": 0.81}, {"atoms": "Ge2–Ge1", "group": "GeH₃", "length_ang": 2.433, "bond_order": 0.98, "charge": 0.27}, {"atoms": "Ge2–O4", "group": "O(Ge)", "length_ang": 1.839, "bond_order": 0.71, "charge": -0.89, "hydrogen_bonds_accepted": 2}, {"atoms": "Ge2–H11", "group": "H", "length_ang": 1.544, "bond_order": 0.94, "charge": -0.1}, {"atoms": "Ge2–H12", "group": "H", "length_ang": 1.544, "bond_order": 0.94, "charge": -0.1}]}], "barrier": {"at_25_C_kJ_per_mol": {"ωB97M-V": 174.6, "PBE0-D3(BJ)": 166.5, "r²SCAN-D4": 144.3, "LC-ωPBE-D3(BJ)": 198.6, "ωB97M-V in C-PCM": 179.4}, "range_over_the_methods_kJ_per_mol": 54.3, "that_range_as_percent_of_ωB97M-V's_barrier": 31, "by_ωB97M-V_it_runs": "from the separate reactants to saddle 1", "its_parts_by_ωB97M-V_kJ_per_mol": {"energy_in_a_vacuum": 118.0, "the_continuum": 3.2, "zero_point_energy": 1.2, "thermal_enthalpy": -0.3, "minus_T_times_entropy": 52.5}, "the_same_rise_by_the_structures'_B3LYP-D4_kJ_per_mol": 166.0}, "rates": [{"celsius": 25, "barrier_by_ωB97M-V_kJ_per_mol": 174.6, "log10_of_the_rate_per_second_with_1_mol_per_L_of_etchant": {"ωB97M-V": -17.8, "PBE0-D3(BJ)": -16.4, "r²SCAN-D4": -12.5, "LC-ωPBE-D3(BJ)": -22.0, "ωB97M-V in C-PCM": -18.6}, "log10_of_the_dilute_rate_constant_from_the_separate_reactants_by_ωB97M-V_L_per_mol_s": -17.8}, {"celsius": 80, "barrier_by_ωB97M-V_kJ_per_mol": 184.6, "log10_of_the_rate_per_second_with_1_mol_per_L_of_etchant": {"ωB97M-V": -14.4, "PBE0-D3(BJ)": -13.2, "r²SCAN-D4": -9.9, "LC-ωPBE-D3(BJ)": -18.0, "ωB97M-V in C-PCM": -15.1}}], "rival_saddles": [{"between_the_same_states_as": "saddle 1", "point": "saddle 2", "what": "Between the two ends of its descents, Ge2–O5 forms, Ge3–O5 forms, Ge2–Ge3 breaks, O4–O5 breaks, H18 moves from O5 to O6, H19 moves from O6 to O7 and H20 moves from O7 to O4.", "unstable_mode_per_cm": "532i", "that_mode_mostly_changes": ["O4–O5", "Ge2–O5", "Ge3–O5"], "free_energy_at_25_C_kJ_per_mol": {"ωB97M-V": 187.3, "PBE0-D3(BJ)": 158.8, "r²SCAN-D4": 115.1, "LC-ωPBE-D3(BJ)": 219.4, "ωB97M-V in C-PCM": 186.9}, "energy_without_thermal_terms_by_ωB97M-V_kJ_per_mol": 132.1, "centre": "Ge2", "centre's_charge": 0.28, "centre's_neighbours": [{"atoms": "Ge2–Ge3", "group": "GeH₃(O), which leaves", "length_ang": 2.623, "bond_order": 0.65, "charge": 0.4}, {"atoms": "Ge2–Ge1", "group": "GeH₃", "length_ang": 2.467, "bond_order": 0.92, "charge": 0.26, "angle_from_the_leaving_atom": 95}, {"atoms": "Ge2–O5", "group": "OH(Ge)(O)", "length_ang": 2.333, "bond_order": 0.27, "charge": -0.44, "hydrogen_bonds_accepted": 0, "angle_from_the_leaving_atom": 56}, {"atoms": "Ge2–H11", "group": "H", "length_ang": 1.54, "bond_order": 0.96, "charge": -0.08, "angle_from_the_leaving_atom": 111}, {"atoms": "Ge2–H12", "group": "H", "length_ang": 1.539, "bond_order": 0.96, "charge": -0.07, "angle_from_the_leaving_atom": 122}], "other_changing_bonds": [{"atoms": "Ge3–O5", "length_ang": 2.35, "bond_order": 0.26}, {"atoms": "O4–O5", "length_ang": 1.807, "bond_order": 0.62}]}], "net_reaction": {"about": "That bond's reaction with the neutral reagent, between separate molecules in the continuum with no explicit water, each at 1 mol/L but for water, which is pure. The path's own products may differ from these, as by taking up water. Against eight measured equilibria, ωB97M-V's net reactions are 28 kJ/mol (109%) too favourable for the four in which HF replaces a borate's OH, and 6 (47%) off on average for the rest.", "smiles": "OO + [GeH3][GeH2][GeH3] >> O + [GeH3][O][GeH2][GeH3]", "free_energy_at_25_C_kJ_per_mol": {"ωB97M-V": -341.5, "PBE0-D3(BJ)": -325.2, "r²SCAN-D4": -334.5, "LC-ωPBE-D3(BJ)": -339.6, "CCSD(T)": -347.4, "ωB97M-V in C-PCM": -335.0}, "energy_without_thermal_terms_by_ωB97M-V_kJ_per_mol": -354.6}, "starts_in_the_search": 14860, "doubts": ["Some of these results are doubtful; see the notes after them."], "series": ["Ge–GeH₃, with H or GeH₃ on the centre, in which what changes is the number of GeH₃ groups on the centre", "Ge(GeH₃)–GeH₃, with H or OH on the centre, in which what changes is the number of OH groups on the centre", "Ge(GeH₃)–GeH₃, with H or F on the centre, in which what changes is the number of F groups on the centre", "MH₂ with two M′H₃ groups, one of which leaves, in which what changes is the elements M and M′", "GeH₂(GeH₃)–GeH₃ with each etchant"], "structures_ang": {"the separate cluster": ["Ge 0.078 -1.775 1.013", "Ge -0.942 0.286 0.205", "Ge 0.616 1.564 -1.163", "H 1.325 -1.458 1.865", "H -0.905 -2.591 1.881", "H 0.518 -2.656 -0.175", "H -2.202 -0.053 -0.624", "H -1.400 1.145 1.406", "H -0.028 2.865 -1.689", "H 1.074 0.728 -2.376", "H 1.867 1.945 -0.344"], "the reactants' complex": ["Ge 1.090 -2.093 -1.310", "Ge -1.079 -0.991 -1.148", "Ge -0.954 1.360 -1.789", "O -1.241 1.243 2.145", "O -0.380 2.371 1.905", "O 0.544 -0.976 2.374", "O 1.791 1.068 1.001", "H 2.232 -1.110 -0.987", "H 1.315 -2.629 -2.741", "H 1.188 -3.282 -0.330", "H -1.625 -1.112 0.290", "H -2.086 -1.717 -2.071", "H 0.487 1.893 -1.650", "H -1.873 2.221 -0.894", "H -1.392 1.550 -3.256", "H -1.743 1.164 1.312", "H 0.445 1.941 1.534", "H -0.193 -0.330 2.355", "H 0.241 -1.707 1.812", "H 1.714 0.924 0.045", "H 1.518 0.211 1.405"], "saddle 1": ["Ge 0.911 -1.585 1.205", "Ge -0.963 -0.148 1.790", "Ge -2.933 -0.110 0.202", "O 0.171 1.463 -1.487", "O -0.823 0.767 -0.362", "O 0.920 -0.745 -2.663", "O 2.007 2.198 0.216", "H 2.150 -0.751 0.807", "H 0.545 -2.462 -0.015", "H 1.340 -2.536 2.347", "H -0.491 1.203 2.370", "H -1.690 -0.837 3.000", "H -3.992 -0.791 1.134", "H -2.856 -1.033 -1.032", "H -3.568 1.243 -0.180", "H 0.922 1.772 -0.881", "H 0.948 -1.449 -1.994", "H 1.813 -0.729 -3.044", "H 2.846 2.499 -0.168", "H 0.510 0.635 -1.960", "H 2.234 1.395 0.714"], "the products' complex": ["Ge -2.224 -0.388 1.179", "Ge -1.133 1.579 0.254", "Ge 1.697 2.095 -1.246", "O 0.459 1.002 -0.463", "O -0.008 -1.260 -2.063", "O 0.379 -3.055 0.114", "O 1.668 -0.858 1.138", "H -1.319 -1.058 2.228", "H -2.546 -1.394 0.061", "H -3.538 0.054 1.854", "H -1.902 2.242 -0.908", "H -0.757 2.646 1.305", "H 2.141 3.115 -0.184", "H 1.011 2.776 -2.442", "H 2.823 1.144 -1.666", "H 1.242 -0.152 0.589", "H 0.145 -0.439 -1.546", "H 0.082 -1.968 -1.390", "H -0.478 -3.126 0.561", "H 0.839 -2.310 0.575", "H 1.419 -0.646 2.050"], "saddle 2": ["Ge -0.050 1.891 -3.153", "Ge 0.641 0.521 -1.221", "Ge -1.459 -1.050 -1.274", "O 0.873 -2.076 1.762", "O 0.208 -1.117 0.382", "O -0.951 0.469 2.211", "O 1.365 -0.112 3.547", "H -1.366 2.627 -2.832", "H -0.274 0.996 -4.389", "H 1.042 2.935 -3.480", "H 1.923 -0.251 -1.582", "H 0.898 1.483 -0.048", "H -2.467 -1.103 -0.117", "H -2.158 -0.320 -2.455", "H -1.021 -2.444 -1.745", "H 1.642 -2.394 1.260", "H -0.992 1.382 1.888", "H -0.264 -0.511 1.038", "H -0.185 0.446 2.834", "H 1.293 -0.893 2.934", "H 1.300 -0.480 4.441"]}, "notes_on_the_results": {"doubts": ["By PBE0-D3(BJ) and r²SCAN-D4, saddle 2 is lower than saddle 1, so their own lowest path would cross that one."]}, "run_times": ["search by a learned potential (OrbMol-v2) plus a model of solvation, 5 runs (10 to 21 atoms): 83 to 1,121 s each on 16 vCPUs (AMD EPYC, Intel Xeon).", "convergence of saddles, with the descents to their ends, by B3LYP-D4 in C-PCM water, in PySCF, 3 runs (21 atoms): 674 to 1,194 s each on 8 vCPUs (AMD EPYC).", "relaxation of the lowest candidates by B3LYP-D4 in C-PCM water, in PySCF, 2 runs (21 atoms): 374 to 385 s each on 8 vCPUs (AMD EPYC, Intel Xeon).", "search by a learned potential (OrbMol-v2) plus a model of solvation, 2 runs (21 atoms): 249 to 292 s each on 32 vCPUs (AMD EPYC, Intel Xeon).", "vibrations by B3LYP-D4 in C-PCM water, in PySCF, 5 runs (12 to 21 atoms): 108 to 642 s each on 16 vCPUs (AMD EPYC, Intel Xeon).", "def2-TZVPD single points in PySCF, in four functionals in SMD water, and in ωB97M-V also in C-PCM and a vacuum, 10 runs (3 to 21 atoms): 18 to 834 s each on 4 vCPUs (AMD EPYC).", "relaxation of the lowest candidates by B3LYP-D4 in C-PCM water, in PySCF, 5 runs (3 to 12 atoms): 17 to 158 s each on 4 vCPUs (AMD EPYC, Intel Xeon).", "vibrations by B3LYP-D4 in C-PCM water, in PySCF, 4 runs (3 to 11 atoms): 7 to 227 s each on 4 vCPUs (AMD EPYC).", "search by a learned potential (OrbMol-v2) plus a model of solvation, 2 runs (3 to 4 atoms): 10 to 60 s each on 4 vCPUs (AMD EPYC)."]}